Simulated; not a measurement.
{"formula": "Cu2HgSiSe4", "space_group": "Pmn2_1", "property": "effective masses", "method": {"name": "r²SCAN without spin–orbit coupling or phonons, as the bare bands' conductivity masses, averaged over each edge's carriers at 300 K", "program": "The DFT code and BoltzTraP2 26.3.1"}, "notes": ["A carrier's mass is the harmonic mean over directions.", "The distance to the next band is the least at one k-point, among the states within 0.1 eV of the edge.", "A density-of-states mass gives the effective density of states at 300 K, and can lie under the conductivity mass where a band isn't parabolic.", "Spin–orbit coupling on its heavy atoms can change the masses markedly.", "The remaining notes are on the crystal's structure and ground state.", "r²SCAN puts Cu's and Ag's filled d levels too high, so such a compound's gap is typically 0.6 to 1.1 eV too narrow, and can close."], "caution": "Some of these results are doubtful; see the notes after them.", "values": {"electron_mass_mₑ": 0.094, "electron_masses_by_direction_mₑ": {"along c": 0.087, "along a": 0.087, "along b": 0.11}, "electron_density_of_states_mass_mₑ": 0.083, "effective_density_of_conduction_states_at_300_K_per_cm3": 6e+17, "conduction_bottom_at": "Γ", "distance_to_the_next_conduction_band_eV": 0.57, "hole_mass_mₑ": 0.85, "hole_masses_by_direction_mₑ": {"along a": 0.44, "along b": 1.5, "along c": 1.6}, "hole_density_of_states_mass_mₑ": 1.1, "effective_density_of_valence_states_at_300_K_per_cm3": 2.8e+19, "valence_top_at": "Γ", "distance_to_the_next_valence_band_eV": 0.01}, "structure": {"cell": {"a": 8.035, "b": 6.81, "c": 6.589}, "sites": [["Cu", "4b", 0.2517, 0.1738, 0], ["Hg", "2a", 0, 0.6493, 0.002], ["Si", "2a", 0, 0.3214, 0.4939], ["Se", "2a", 0, 0.2886, 0.8426], ["Se", "2a", 0, 0.6492, 0.4066], ["Se", "4b", 0.2268, 0.1574, 0.3642]], "relaxed_in": "r²SCAN", "starting_structure": "a calculated one from the Materials Project"}, "ground_state": {"method": "r²SCAN", "program": "dft", "energy_above_hull_meV_per_atom": 0, "magnetic_order": "none"}, "notes_on_the_results": {"notes": ["The gap of these bands, 0.30 eV, is well under HSE06's with spin–orbit coupling, 0.99, so a light band's mass is probably too light."], "on_the_method": {"known_error": "These bands' gap is far from HSE06's, which our tests don't cover, and a light band's mass can then be off by a factor of two or more."}}, "run_times": {"this_property": ["r²SCAN single point with band energies, 6 runs (16 atoms, 72 k-points): from 17 s (bands at 36 k-points) to 54 s (bands at 320 k-points) on 16 vCPUs (AMD EPYC), summing to 3.9 min.", "BoltzTraP2, band interpolation and Boltzmann transport (16 atoms, 5 bands, 471 irreducible k-points): 13 s on 4 vCPUs (AMD EPYC).", "Together these used 64 vCPU-minutes."]}}